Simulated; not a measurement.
{"formula": "MgCd3Se4", "space_group": "P-43m", "property": "point defect", "of": {"defect": "Mg on Cd's site"}, "method": {"name": "r²SCAN+rVV10 supercell at one k-point, searched from several starting structures in PBEsol, corrected for its size, and set against HSE06's band edges", "program": "VASP 6.6.1, with our DFT code for the band edges and the permittivity, and pydefect 0.10.1 for the correction", "known_error": "This sort of defect wasn't checked systematically, but donors' levels deeper than 0.1 eV were 0.4 eV from measured ones on average, and anion vacancies' 0.6 eV; formation energies were 0.5 eV off for Schottky and Frenkel pairs, nearly all in halides, and a like calculation of neutral oxygen vacancies was 0.8 eV off."}, "notes": ["Charges from +2 to −2 were calculated, in a supercell of 48 atoms whose images lie 10.5 Å apart. There, at one mean-value k-point, away from Γ, VASP relaxed 14 defect structures with PBEsol, and then, with r²SCAN+rVV10, the best at each charge that the defect held. A relaxation stops, often at its first step in the second functional, once it is predicted to gain under 4 meV more in the first or 8 meV in the second, and that gain is counted. One that runs out of steps may have up to 50 meV left. The size correction (after Kumagai and Oba) uses a static permittivity of 8.8.", "An electron that might trap itself beside it wasn't sought. Places off the site weren't searched at a charge of 0, and so small an ion may lie lower at one. Only the nearest neighbours are listed, so longer bonds may be left out.", "The remaining notes are on the crystal's structure and ground state.", "The gap in r²SCAN+rVV10 is typically 20 to 30% too narrow, by our tests."], "values": {"host_band_gap_eV": 2.04, "stable_charges": [0], "transition_levels": [], "formation_energy_with_fermi_level_at_valence_band_top_eV": {"+2": 0.98, "0": 0.02}, "formation_energy_with_fermi_level_in_mid_gap_eV": 0.02, "growth_for_these_energies": {"favours_the_defect": "most", "chemical_potentials_from_elements_at_0_K_eV": {"Mg": -1.49, "Cd": 0.0}, "in_equilibrium_with": ["the phases into which the crystal would decompose, in its place", "solid MgSe from the Materials Project"]}}, "structure": {"cell": {"a": 6.057}, "sites": [["Mg", "1a", 0, 0, 0], ["Cd", "3c", 0, 0.5, 0.5], ["Se", "4e", 0.2446, 0.2446, 0.2446]], "relaxed_in": "r²SCAN+rVV10", "starting_structure": "a calculated one from the Open Quantum Materials Database"}, "ground_state": {"method": "r²SCAN+rVV10", "program": "our DFT code", "energy_above_hull_meV_per_atom": 8, "magnetic_order": "none"}, "notes_on_the_results": {"notes": ["Aligned by the mean electrostatic potential, HSE06's valence-band top lies 0.28 eV below r²SCAN+rVV10's, and its conduction-band bottom 0.21 eV above r²SCAN+rVV10's, whose gap is 1.54 eV with the supercell's settings. Unless it is said below, a deep level stays put while those edges move, so its depth changes by that edge's shift.", "The defect is neutral at every Fermi level, with no level in the gap. No positive state was found to be stable in the gap (though the crossing (+2/0) lies only 0.48 eV inside the valence band).", "At a charge of 0, it has 4 Se at 2.58 Å, where Cd had 4 Se at 2.64 Å.", "These energies put the crystal 8 meV per atom above its competing phases of other formulas, which is within the functional's error, so it is taken as level with them, which narrows the chemical potentials' range or fixes them."]}, "run_times": {"this_property": ["Our DFT code, r²SCAN single point, 2 runs (8 atoms): 5 s (54 k-points) and 8 s (256 k-points) on 4 vCPUs.", "Our DFT code, r²SCAN single point with band energies, 3 runs (8 atoms): from 3 s (54 k-points, bands at 2 k-points) to 10 s (5×5×5 k-mesh, bands at 4 k-points) on 4 vCPUs, summing to 23 s.", "Our DFT code, HSE06 single point (8 atoms, 54 k-points): 14 s on 16 vCPUs (AMD EPYC).", "Our DFT code, r²SCAN DFPT Γ-point phonons, permittivity and Born charges with their ground state (8 atoms, 5×5×5 k-mesh, further k-points of its own for the field's response): 40 s on 16 vCPUs (AMD EPYC).", "pydefect, finite-size charge corrections, 16 runs: 1 to 4 s each on 4 vCPUs (AMD EPYC), summing to 40 s.", "Its runs, timed or not, include those on the perfect crystal, and any on an element, but not those behind its hull of competing phases."]}}